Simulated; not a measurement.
{"formula": "Cs2HfMo3O12", "space_group": "C2/c", "property": "Bader charges", "method": {"name": "r²SCAN, with Bader's analysis of the density", "program": "our DFT code", "known_error": "In our tests on over 100 crystals, our DFT code's and VASP's mean charges of an element differed by 0.01 e in the median, and by about 0.3 e at most, in perchlorates, where our DFT code's match a calculation with all the electrons."}, "notes": ["Sites are numbered by element in the order of the structure's list, and are given only where an element's atoms differ by 0.05 e or more.", "A Bader charge is not an oxidation state: in a salt it's usually smaller, and in an alloy it also counts how the atoms share the space.", "Our own script averages the atoms' charges, and gives any maximum of the density on a bond between two like atoms of a non-metal or metalloid to those atoms.", "The values leave out spin–orbit coupling.", "The remaining notes are on the crystal's structure and ground state.", "In a wide-gap oxide of Ti, V, Nb, Ta, Mo or W, the gap in r²SCAN is typically 0 to 15% below the measured edge of absorption, by our tests."], "structure": {"cell": {"a": 19.428, "b": 6.985, "c": 10.799, "beta": 105.45}, "sites": [["Cs", "8f", 0.1665, 0.4666, 0.0649], ["Hf", "4a", 0, 0, 0], ["Mo", "4e", 0, 0.6129, 0.25], ["Mo", "8f", 0.1305, 0.096, 0.32], ["O", "8f", 0.0105, 0.2407, 0.8928], ["O", "8f", 0.0741, 0.4688, 0.2691], ["O", "8f", 0.0764, 0.1395, 0.4316], ["O", "8f", 0.0807, 0.0983, 0.1514], ["O", "8f", 0.1657, 0.1305, 0.8534], ["O", "8f", 0.2032, 0.2476, 0.3469]], "relaxed_in": "r²SCAN", "starting_structure": "a measured one from the Crystallography Open Database"}, "values": {"mean_charges_e": {"Cs": 0.92, "Hf": 2.8, "Mo": 2.72, "O": -1.07}, "charges_of_unlike_sites_e": {"O1": -1.17, "O2": -0.97, "O3": -1.16, "O4": -1.17, "O5": -0.96, "O6": -0.96}, "mean_basin_volumes_Å3": {"Cs": 36.9, "Hf": 10.0, "Mo": 11.0, "O": 18.1}}, "ground_state": {"method": "r²SCAN", "program": "our DFT code", "energy_above_hull_meV_per_atom": 0, "magnetic_order": "none"}, "notes_on_the_results": {"notes": ["The basins leave out 5% of the cell, where the density is under 0.001 electrons per bohr³.", "The remaining notes are on the crystal's structure and ground state.", "The crystal's relaxation began in space group Cc with 36 atoms in the primitive cell, and ended within 0.03 Å of the higher symmetry of space group C2/c."]}, "run_times": {"this_property": ["Our DFT code, r²SCAN single point with Bader charges (36 atoms, 72 k-points): 42 s on 16 vCPUs (AMD EPYC)."]}}